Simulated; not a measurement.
{"formula": "InTa0.75Nb0.25O4", "space_group": "P2/c", "property": "random alloy", "of": {"alloy": "InTa1-xNbxO4", "x": 0.25}, "method": {"name": "r²SCAN on a special quasirandom cell of 120 atoms, at 0 K and without the entropy of mixing; the gap is HSE06's without spin–orbit coupling, self-consistent on one k-point, plus what a dense mesh adds in the end members, and with degenerate band edges averaged", "program": "The DFT code, and icet 4.0 for the arrangement", "known_error": "In our tests on 35 oxides of early transition metals to which it gave over 4 eV, HSE06's gap was always wider than the measured one, mostly an edge of absorption, by 1.0 eV on average; in 15 alloys, mostly of tetrahedral semiconductors, its bowing was 0.2 eV off on average."}, "notes": ["A point with no name holds a band edge of an end member, and in the alloy may lie on a valley's slope.", "In our tests two codes' mixing energies differed by up to 1.3 meV per atom, which here would be 0.04 eV in the interaction parameter.", "The distances are means over each shared site's 6 nearest atoms.", "Coordinates of k are in the reciprocal axes of the conventional cell."], "structure": {"cell": {"a": 4.847, "b": 5.798, "c": 5.165, "beta": 91.25}, "sites": [["In", "2e", 0, 0.1781, 0.25], [{"Ta": 0.75, "Nb": 0.25}, "2f", 0.5, 0.6744, 0.25], ["O", "4g", 0.2404, 0.1199, 0.5992], ["O", "4g", 0.2855, 0.397, 0.0629]], "relaxed_in": "r²SCAN", "starting_structure": "one between the relaxed InTaO4 and InNbO4, both begun in the structure of InTaO4, which is a measured one from the Crystallography Open Database"}, "values": {"band_gap_eV": 5.09, "band_gap_with_spin_orbit_eV": 5.08, "gap_type": "indirect", "valence_top_at": "near k = (0.33, 0, −0.26)", "conduction_bottom_at": "near k = (0.13, 0, 0.45)", "least_direct_gap_eV": 5.3, "gaps_to_the_conduction_edge_at_other_points_eV": {"near k = (0.23, 0, −0.4)": 5.17, "zone-boundary point k = (0, 0.5, 0)": 5.23, "near k = (0.04, 0.5, −0.13)": 5.29, "near k = (0.27, 0.5, −0.36)": 5.32}, "bowing_at_this_x_eV": 0.57, "end_members_gaps_in_this_structure_eV": {"InTaO4": 5.32, "InNbO4": 4.81}, "mixing_energy_meV_per_atom": -0.1, "interaction_parameter_eV_per_shared_site": -0.002, "formation_energy_eV_per_atom": -2.602, "density_g_per_cm3": 7.73, "volume_Å3_per_atom": 12.09, "volume_above_vegards_law_percent": 0.0, "mean_nearest_neighbour_distances_Å": {"Ta–O": 2.0, "Nb–O": 2.01}}, "ground_state": {"method": "r²SCAN", "program": "dft", "energy_above_hull_meV_per_atom": 0}, "notes_on_the_results": {"notes": ["The structure is the supercell's average, in InTaO4's symmetry, and the atoms lie up to 0.02 Å from its sites. A learned potential took the relaxation's first steps, and DFT finished it.", "The formation energy is relative to tetragonal In, bcc Nb, bcc Ta and O₂ molecules."]}, "run_times": {"this_property": ["r²SCAN single point, 3 runs (12 atoms): from 5 s (48 k-points) to 14 s (72 k-points, spin-polarised) on 4 vCPUs (Intel Xeon), summing to 30 s.", "r²SCAN relaxation (12 atoms, 72 k-points, 6 steps): 8 s on 4 vCPUs (Intel Xeon).", "r²SCAN single point with band energies (12 atoms, 72 k-points, bands at 149 k-points): 15 s on 16 vCPUs (Intel Xeon).", "r²SCAN single point with band energies, 2 runs (12 atoms, 72 k-points): 6 s (bands at 20 k-points) and 7 s (bands at 21 k-points) on 4 vCPUs (Intel Xeon).", "r²SCAN+SOC single point with band energies (12 atoms, 48 k-points, bands at 16 k-points): 6 s on 16 vCPUs (AMD EPYC).", "The learned potential PET-MAD, first guess at the structure, which DFT may not use (12 atoms): 9 s on 4 vCPUs (AMD EPYC).", "r²SCAN single point, 4 runs (12 atoms): from 8 s (80 k-points) to 19 s (72 k-points, spin-polarised) on 4 vCPUs, summing to 55 s.", "r²SCAN relaxation (12 atoms, 72 k-points, 6 steps): 27 s on 4 vCPUs (Intel Xeon).", "r²SCAN relaxation (120 atoms, 2×2×2 k-mesh, 4 steps): 1.8 min on 16 vCPUs (Intel Xeon).", "r²SCAN single point with band energies, 2 runs: 8 s (12 atoms, 72 k-points, bands at 149 k-points) and 61 s (120 atoms, 1 k-point, bands at 7 k-points) on 16 vCPUs (Intel Xeon).", "r²SCAN single point with band energies, 4 runs (12 atoms): from 9 s (72 k-points, bands at 20 k-points) to 13 s (72 k-points, bands at 60 k-points) on 4 vCPUs (Intel Xeon), summing to 40 s.", "The learned potential PET-MAD, relaxations of the shaken end members, with the choice of their supercell (120 atoms): 50 s on 4 vCPUs (AMD EPYC).", "HSE06 single point with band energies, 4 runs (12 atoms, bands at 7 k-points): from 12 s (36 k-points) to 24 s (10 k-points) on 16 vCPUs (Intel Xeon), summing to 73 s.", "icet and the learned potential PET-MAD, search for a special quasirandom structure, and its relaxation to start DFT from (120 atoms): 33 s on 4 vCPUs (AMD EPYC).", "r²SCAN+SOC single point with band energies, 2 runs (12 atoms, 10 k-points, bands at 7 k-points): 15 s each on 4 vCPUs (Intel Xeon).", "HSE06 single point with unfolded bands (120 atoms, 1 k-point, bands at 7 k-points): 76 min on 16 vCPUs (Intel Xeon).", "Together these used 22 vCPU-hours.", "Of these, the runs added for a random alloy's supercell (methods run: r²SCAN, a learned potential, HSE06, r²SCAN+SOC) used 22 vCPU-hours.", "A calculation may also rest on runs that weren't added for it.", "Its runs, timed or not, include those on its pure end members."]}}